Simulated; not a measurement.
{"formula": "CdFeTi(PO4)3", "space_group": "R3c", "property": "relaxed structure and formation energy", "method": {"name": "r²SCAN+U (U = 2.5 eV on Fe and 1.4 eV on Ti)", "program": "dft", "known_error": "On oxides and halides with a U in our tests, it missed measured formation enthalpies by 0.03 eV per atom and volumes by 1% on average. Its competing phases and elements may have used any of our builds. Put on one zero, their energies agreed within 0.13 meV per atom in nine of ten, but about one magnetic run in fifty ended in another state."}, "notes": ["A learned potential took the relaxation's first steps, and DFT finished it. No distortion of lower symmetry was looked for, except any that an order of spins or orbitals brings, so the crystal may be unstable against one.", "The hull is built from a list of measured and predicted phases of these elements, in the same method. Most of those were relaxed by a learned potential and then loosely by DFT, which in a few left the potential's cell as it was.", "The energies of the metals with a U, and of O₂, F₂ and Cl₂, each have a shift that is fitted to measured formation enthalpies.", "A label such as O1 counts that element's sites, in the structure's order.", "The formation energy is relative to hcp Cd, Fe's fitted energy, Ti's fitted energy, black P (measured enthalpies usually start from red P or else from white P, which lies higher) and O₂'s fitted energy.", "Our list of phases has no other structure of this formula, so none was compared.", "The relaxed crystal is itself among the listed phases, one from the Materials Project.", "In our tests on oxides, the gap in r²SCAN with a U missed measured ones by 0.5 eV on average, and was about as often too wide as too narrow.", "r²SCAN+U can choose the wrong magnetic order, or give one to a crystal that really has none."], "values": {"formation_energy_eV_per_atom": -2.471, "energy_above_hull_meV_per_atom": 0, "band_gap_eV": 2.91, "gap_is_direct": true, "least_direct_gap_eV": 2.91, "density_g_per_cm3": 3.65, "volume_Å3_per_atom": 12.67, "magnetic_order": "antiferromagnetic", "kind_of_order_is_decided_in_this_method": true, "net_moment_μB_per_formula_unit": 0.0, "dimensions_of_bonding": 3, "is_polar": true, "nearest_neighbours_Å": {"P–O": 1.51, "Ti–O": 1.88, "Fe–O": 1.92, "Cd–O": 2.31}, "neighbours": {"Cd": "6 O (3 at 2.31 and 3 at 2.34 Å)", "Fe": "6 O (3 at 1.92 and 3 at 2.06 Å) [FeO₆ octahedron, angles 80 to 98°]", "Ti": "6 O (3 at 1.88 and 3 at 2.05 Å) [TiO₆ octahedron, angles 79 to 96°]", "P": "4 O (1 at 1.51, 1 at 1.53 and 2 at 1.55 Å)", "O1": "1 P at 1.51 Å and 1 Fe at 1.92 Å (P–O–Fe 153°)", "O2": "1 P at 1.55 Å, 1 Ti at 2.05 Å (P–O–Ti 135°) and 1 Cd at 2.34 Å", "O3": "1 P at 1.55 Å and 1 Ti at 1.88 Å (P–O–Ti 156°)", "O4": "1 P at 1.53 Å, 1 Fe at 2.06 Å and 1 Cd at 2.31 Å"}, "shortest_distances_of_other_pairs_Å": {"Cd–Fe": 3.1, "Cd–Ti": 3.19}, "lowest_mixture_of_other_formulas": [{"formula": "Ti2O(PO4)2", "space_group": "C2/m", "share_of_atoms": 0.361, "formation_energy_eV_per_atom": -2.893, "structure_is_by_analogy": true}, {"formula": "FePO4", "space_group": "P-1", "share_of_atoms": 0.333, "formation_energy_eV_per_atom": -2.197, "structure_is_from": "the Materials Project"}, {"formula": "Cd2P2O7", "space_group": "P-1", "share_of_atoms": 0.306, "formation_energy_eV_per_atom": -2.222, "structure_is_from": "the Materials Project"}], "energy_above_that_mixture_meV_per_atom": -15}, "structure": {"cell": {"a": 8.582, "c": 21.446}, "sites": [["Cd", "6a", 0, 0, 0.001], ["Fe", "6a", 0, 0, 0.1456], ["Ti", "6a", 0, 0, 0.3524], ["P", "18b", -0.0013, 0.2911, 0.2481], ["O", "18b", 0.0025, 0.1963, 0.1895], ["O", "18b", 0.0262, 0.1863, 0.9174], ["O", "18b", 0.1494, 0.4744, 0.9739], ["O", "18b", 0.1646, 0.4795, 0.248]], "relaxed_in": "r²SCAN+U (U = 2.5 eV on Fe and 1.4 eV on Ti)", "before_relaxation": {"source": "a calculated one from the Materials Project", "space_group": "R3c", "cell": {"a": 8.654, "c": 21.74}, "sites": [["Cd", "6a", 0, 0, 0], ["Fe", "6a", 0, 0, 0.1453], ["Ti", "6a", 0, 0, 0.3519], ["P", "18b", 0.0007, 0.291, 0.2481], ["O", "18b", 0.0058, 0.1953, 0.1903], ["O", "18b", 0.025, 0.1878, 0.9166], ["O", "18b", 0.1491, 0.4747, 0.9741], ["O", "18b", 0.1686, 0.4782, 0.2479]]}}, "notes_on_the_results": {"notes": ["Through its 6 O, Cd shares faces with 1 Fe and 1 Ti, and corners with 6 P. Through its 6 O, Fe shares a face with 1 Cd, and corners with 6 P. Through its 6 O, Ti shares a face with 1 Cd, and corners with 6 P. Through its 4 O, P shares corners with 2 Cd, 2 Fe and 2 Ti.", "The FePO₄ in the mixture lies 17 meV per atom below a measured form, which is in space group P3_121 (COD 1518115).", "Occupations of the d shells' natural orbitals, out of 1 for each spin, with U = 2.5 eV on Fe and 1.4 eV on Ti: Fe, majority 1.00, 0.99 × 4 and minority 0.21 × 2, 0.10 × 2, 0.07; Ti, 0.27 × 2, 0.17 × 2, 0.14 in both spins.", "The band gap is direct, at Γ."]}, "run_times": {"relaxation_and_ground_state": ["The learned potential PET-OMat, first guess at the structure, which DFT may not use (36 atoms): 13 s on 4 vCPUs (Intel Xeon).", "r²SCAN+U single point, 4 runs (36 atoms, spin-polarised): from 25 s (16 k-points, light settings) to 69 s (3×3×3 k-mesh) on 4 vCPUs (Intel Xeon), summing to 3.2 min.", "r²SCAN+U single point, 6 runs (spin-polarised): from 19 s (36 atoms, 32 k-points, light settings) to 58 s (72 atoms, 8 k-points, light settings) on 16 vCPUs (Intel Xeon), summing to 4.1 min.", "r²SCAN+U relaxation (36 atoms, 3×3×3 k-mesh, spin-polarised, 6 steps): 33 s on 16 vCPUs (Intel Xeon).", "r²SCAN+U single point (36 atoms, 16 k-points, light settings): 37 s on 4 vCPUs (Intel Xeon).", "r²SCAN+U single point with band energies, 2 runs (36 atoms, 108 k-points, spin-polarised): 41 s (bands at 3 k-points) and 2.2 min (bands at 43 k-points) on 16 vCPUs (Intel Xeon).", "Together these used 2.3 vCPU-hours."]}}